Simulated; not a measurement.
{"formula": "K3Cr2VSe6", "space_group": "C2/m", "property": "magnetic ground state among collinear orders", "method": {"name": "r²SCAN", "program": "dft", "known_error": "On insulators without a U in our tests, it told rightly whether a magnet has a net moment or is an antiferromagnet in 124 of 135, missed measured ordered moments by 0.4 μB on average, and gave an order to 9 of 22 that really have none. Its competing phases and elements may have used any of our builds. Put on one zero, their energies agreed within 0.13 meV per atom in nine of ten, but about one magnetic run in fifty ended in another state."}, "notes": ["The moments are spins alone, and a site's is that within a sphere whose radius is about 0.4 of its atom's shortest bond.", "A label such as Se1 counts that element's sites, in the structure's order."], "caution": "Some of these results are doubtful; see the notes after them.", "values": {"magnetic_order": "ferromagnetic", "kind_of_order_is_decided_in_this_method": true, "net_moment_μB_per_formula_unit": 8.0, "magnetisation_T": 0.33, "site_moments_μB": {"Cr": 3.01, "V": 1.89, "Se1": -0.1, "Se2": -0.09}, "list_of_orders": [{"order": "parallel spins", "energy_meV_per_magnetic_atom": 0}, {"order": "spins opposed in none of the Cr–V pairs at 3.84 Å, none of the Cr–Cr pairs at 3.84 Å and all of the Cr–V pairs at 7.75 Å", "energy_meV_per_magnetic_atom": 1.5}, {"order": "spins opposed in 1/3 of the Cr–V pairs at 3.84 Å, 2/3 of the Cr–Cr pairs at 3.84 Å and half of the Cr–V pairs at 7.75 Å", "energy_meV_per_magnetic_atom": 14.9}, {"order": "spins opposed in all of the Cr–V pairs at 3.84 Å, none of the Cr–Cr pairs at 3.84 Å and none of the Cr–V pairs at 7.75 Å", "energy_meV_per_magnetic_atom": 29}, {"order": "Cr opposed to V (spins opposed in all of the Cr–V pairs at 3.84 Å, none of the Cr–Cr pairs at 3.84 Å and all of the Cr–V pairs at 7.75 Å)", "energy_meV_per_magnetic_atom": 30}]}, "structure": {"cell": {"a": 6.63, "b": 11.55, "c": 7.746, "beta": 106.74}, "sites": [["K", "2a", 0, 0, 0], ["K", "4g", 0, 0.3343, 0], ["Cr", "4h", 0, 0.1672, 0.5], ["V", "2d", 0, 0.5, 0.5], ["Se", "4i", 0.225, 0, 0.6819], ["Se", "8j", 0.2285, 0.332, 0.6829]], "relaxed_in": "r²SCAN", "starting_structure": "a calculated one from the Alexandria database"}, "ground_state": {"method": "r²SCAN", "program": "dft", "energy_above_hull_meV_per_atom": 13}, "notes_on_the_results": {"notes": ["By their coarse meshes of k-points, the list's energies can be several meV off.", "This is the lowest state found from 13 collinear starts. The list's distances and energies, per Cr or V atom, are from rougher runs with fewer k-points, on the structure relaxed from parallel spins. With the full k-points, and relaxed only where that promised a gain, the best other state lies 1.9 meV per Cr or V atom higher. The list leaves out further states, from +17.8 up.", "Without a U, the gap in r²SCAN of a compound with moments on an open d shell can be several times too narrow."]}}